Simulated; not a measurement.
{"formula": "La4NiSn", "space_group": "P2_1/m", "property": "Mössbauer parameters", "of": {"nucleus": "119Sn"}, "method": {"name": "r²SCAN", "program": "dft", "known_error": "These runs use the DFT code's usual PAW data, as the ground state did."}, "notes": ["The parameters are for atoms at rest. Velocities are for the γ ray of 23.87 keV. The splitting has the sign of eQVzz, for the excited level's tabulated quadrupole moment Q of −132 mb (Stone, IAEA, INDC(NDS)-0833, 2021).", "The hyperfine field rests on the calculated magnetic order, leaves out its orbital and dipolar parts, and isn't given as a value. At Sb in Pd₂MnSb it was 15% too large (Phys. Rev. C 13, OSTI 7362589).", "The isomer shift is against CaSnO₃ or SnO₂, from the density at the nucleus by a straight line that is fitted to the measured shifts of 27 sites. How well it ranks similar crystals hasn't been tested.", "Spin–orbit coupling is left out, which can move the gradients at and beside Sn. In our tests it moved some heavy elements' by next to nothing, and Bi's in Bi₂Se₃ by over half.", "The gradients are those of the magnetic state, whose order, uneven filling of the orbitals or slight distortion can give a site a gradient or an asymmetry that the structure's symmetry forbids.", "The remaining notes are on the crystal's structure and ground state.", "r²SCAN can give a metal moments that are too large, or that the real one lacks, and can choose the wrong order."], "values": {"sites": {"Sn": {"isomer_shift_mm_per_s": 1.88, "quadrupole_splitting_mm_per_s": 0.46, "Vzz_1e21_V_per_m2": -5.41, "asymmetry": 0.34, "Vzz_axis": "at 20° to its shortest bond (to La)", "contact_hyperfine_field_T": null}}}, "structure": {"cell": {"a": 6.076, "b": 7.133, "c": 8.74, "beta": 100.97}, "sites": [["La", "2e", 0.096, 0.25, 0.0462], ["La", "2e", 0.8096, 0.25, 0.6106], ["La", "4f", 0.3853, 0.5039, 0.7779], ["Ni", "2e", 0.6504, 0.25, 0.9486], ["Sn", "2e", 0.2457, 0.25, 0.4293]], "relaxed_in": "r²SCAN", "starting_structure": "a calculated one from the Alexandria database"}, "ground_state": {"method": "r²SCAN", "program": "dft", "energy_above_hull_meV_per_atom": 41, "magnetic_order": "antiferromagnetic"}, "notes_on_the_results": {"notes": ["At Sn the calculation gives a contact hyperfine field of size 0.3 T.", "By Löwdin's projections in the DFT code, Sn's valence shell holds 1.42 s and 3.13 p electrons, of which the p orbital along the axis of Vzz holds 1.03 electrons, and the two across it 1.05 each on average. These counts move charge from anions to cations, so they compare only between sites with like neighbours, and to about 0.03 electron. In our tests an imbalance of under 0.2 electron followed the gradient poorly. In a few test crystals an s electron was worth about +3.6 mm/s of shift, and a p electron −0.4."]}, "run_times": {"this_property": ["r²SCAN single point with electric field gradients (12 atoms, 528 k-points, spin-polarised): 8.8 min on 16 vCPUs (Intel Xeon).", "r²SCAN single point with electric field gradients on a coarser k-mesh as a check (12 atoms, 240 k-points, spin-polarised): 6.2 min on 16 vCPUs (Intel Xeon).", "r²SCAN single point, 2 runs (12 atoms, 240 k-points, spin-polarised): 3.5 to 7.1 min each on 16 vCPUs (AMD EPYC).", "Together these used 6.8 vCPU-hours."]}}